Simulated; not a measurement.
{"material": "amorphous SiO₂/largely crystalline HfO₂ with an oxide layer of 50% Be and 50% In", "family": "dipole layers between amorphous silica and largely crystalline hafnia", "design": {"dopant": "Be", "codopant": "In", "share": 50}, "added_cations_1e14_per_cm2": {"Be": 3.63, "In": 3.63}, "method": "Learned potentials made this structure. NEP89 quenched the two films, and PET-MAD relaxed them, and then, with every mass set to 25 u, melted the middle of the stack at 5000 K, held it at 3200 K for 4.5 ps, cooled it to 1400 K in 9 ps and then to 100 K, and relaxed it. r²SCAN at 500 eV (PAW, Γ point, dipole correction) then relaxed it for up to 12 steps, towards 0.12 eV/Å. Atoms tagged 0 stayed where the potentials put them, and those tagged 2 moved as one body. The undoped stacks' and crystalline oxides' values were calculated beforehand in the DFT code, with the same PAW files. A threshold shift is the vacuum step of a blank, which is the same stack with a layer of HfO₂, less this stack's.", "check_against_measurements": "This method missed its check: for six elements, differences between mean shifts were 0.32 V off, where 0.25 was allowed and predicting no change gives 0.44. That supports a large change's direction, and not its size. The other quantities are unchecked. No measured shift was compared for Be. No measured shift was compared for In.", "limits": "There is no silicon channel, gate metal or fixed charge, and the layer was put at the interface by hand. The potentials have no explicit long-range electrostatics. PET-MAD's energies favour large dipoles more than r²SCAN's do, so it probably exaggerates differences between layers. The slab's free faces can set its gap. The melt's height is fixed by an assumed volume for each oxide, which the added thickness mostly repeats.", "note": "This is one small glass. Its step scatters from glass to glass by 0.6 to 1.2 V, depending on the layer, so only the mean of many is a prediction. A state's shares are as the DFT code divides it among the atoms, and another division would give other shares.", "zero_of_the_shifts": "The blank only adds HfO₂ to HfO₂, which should shift nothing, yet its vacuum step lies 0.26 ± 0.05 V from that of the stack with no layer, for an unknown cause. So the zero of these shifts is unsure by about that much, and those from the blank were mostly more negative than the measured ones. This layer's mean shift is negative from the blank and positive from the stack with no layer, so the calculation doesn't show which way it moves a threshold.", "threshold_shift_of_all_cells_V": {"mean": -0.078, "standard_error": 0.077, "cells": 125, "mean_from_the_stack_with_no_layer": 0.182}, "r2SCAN": {"vacuum_step_hafnia_less_silica_eV": -1.551, "slab_gap_eV": 3.227, "highest_filled_state_shares": {"O": 0.94, "Si": 0.02, "Hf": 0.01, "In": 0.0, "Be": 0.02}, "lowest_empty_state_shares": {"O": 0.49, "Si": 0.0, "Hf": 0.15, "In": 0.35, "Be": 0.0}, "threshold_shift_V": 0.755, "largest_force_left_eV_per_angstrom": 0.11, "dopants": {"Be": {"effective_coordination_number": 3.12, "oxygen_bond_angstrom": 1.551, "share_of_its_oxygens_on_Si": 0.33, "share_of_its_oxygens_on_Hf": 0.44}, "In": {"effective_coordination_number": 4.28, "oxygen_bond_angstrom": 2.099, "share_of_its_oxygens_on_Si": 0.33, "share_of_its_oxygens_on_Hf": 0.78}}, "Si_O_Si_bridges": 43, "oxygens_on_one_Si": 10, "O_O_bonds": 0}, "structure_from_the_learned_potentials": {"cell_angstrom": [10.5, 10.5, 28.0], "elements": "O Si O O Si O O O Si O O O Si Si O O Si O O Si Si Si O O O O O O O Si Si O O Si O Si Si O Si O O O O O O O Si O O Si O Si O Si O Si O O O Si O O O Si O O Si Si O O O O O O Hf O O Hf O Hf O Hf O O Hf O O O O O O Hf O O Hf Hf O O Hf O Hf O O O O O O Hf Hf Hf O Hf O Hf Hf O Hf O O O O Hf O O O Hf Hf O O Hf O O O Hf O O Hf O O O Hf O O O O In In O O In Be O Be Be O O O O O In O Be", "tags": "111010011110011110000000011011011100110100001000111110100110100100001011222122221211212122112121111122112111112221121122112212211222121112221221111111111111111111", "positions_angstrom": [[3.089, 9.444, 11.933], [2.277, 9.126, 13.287], [6.024, 6.259, 8.944], [5.727, 4.44, 7.232], [4.416, 8.627, 11.396], [9.86, 3.636, 5.832], [4.069, 10.345, 7.571], [8.061, 8.776, 12.916], [8.638, 1.939, 11.051], [6.506, 3.936, 9.702], [3.202, 9.178, 14.623], [3.89, 1.062, 5.228], [5.192, 7.603, 6.016], [5.974, 0.772, 10.722], [7.659, 7.694, 10.428], [3.308, 5.69, 8.961], [1.705, 5.641, 9.175], [2.062, 2.992, 5.581], [9.553, 6.292, 5.99], [6.739, 4.906, 8.39], [4.602, 10.347, 6.026], [10.162, 10.208, 6.458], [0.714, 2.523, 7.768], [4.682, 3.587, 5.144], [3.867, 2.398, 7.487], [4.921, 7.533, 15.648], [1.628, 4.027, 9.625], [0.279, 1.008, 5.661], [9.026, 2.234, 9.465], [8.464, 8.598, 9.298], [3.622, 2.554, 5.867], [7.057, 5.738, 14.746], [2.364, 2.676, 11.866], [4.728, 9.186, 15.239], [6.201, 0.14, 6.193], [4.479, 6.776, 8.86], [0.795, 6.531, 12.15], [9.435, 9.218, 10.491], [4.22, 1.172, 8.513], [3.328, 1.663, 9.754], [7.399, 4.626, 5.256], [4.439, 8.884, 5.318], [8.222, 4.952, 7.703], [5.248, 6.187, 5.222], [5.689, 1.072, 9.157], [1.017, 6.368, 7.698], [5.783, 4.693, 5.64], [9.318, 7.638, 8.326], [1.593, 7.675, 13.031], [8.718, 8.191, 11.625], [5.422, 9.874, 11.185], [2.068, 2.562, 10.244], [9.788, 1.435, 11.969], [8.778, 4.847, 6.157], [2.028, 0.604, 16.999], [7.301, 9.563, 6.696], [8.658, 9.953, 5.917], [5.47, 4.432, 12.325], [1.103, 10.246, 13.588], [10.303, 7.266, 7.082], [5.428, 2.158, 11.527], [10.142, 0.188, 8.012], [4.367, 7.405, 7.387], [6.348, 3.565, 11.271], [7.586, 9.566, 8.298], [0.325, 8.695, 6.428], [10.347, 1.604, 8.78], [0.586, 2.57, 6.153], [7.873, 3.251, 11.721], [6.732, 8.081, 6.293], [1.271, 6.407, 10.557], [4.191, 7.944, 9.94], [8.747, 9.504, 20.841], [5.248, 6.782, 21.041], [1.748, 8.256, 22.426], [8.766, 7.38, 17.709], [3.489, 1.86, 22.85], [10.494, 0.419, 21.32], [5.241, 4.252, 20.844], [10.494, 5.668, 21.327], [8.106, 5.084, 16.942], [5.25, 8.255, 22.431], [3.501, 5.368, 19.039], [9.709, 2.783, 14.422], [6.995, 0.418, 21.328], [5.788, 9.596, 14.143], [6.993, 1.857, 22.855], [6.963, 5.512, 19.297], [10.498, 9.551, 22.794], [1.745, 6.781, 21.038], [9.25, 0.139, 14.838], [8.698, 4.563, 18.742], [1.744, 1.532, 21.034], [10.377, 8.578, 15.52], [8.742, 3.004, 22.431], [1.855, 9.957, 18.592], [3.302, 8.472, 18.343], [4.841, 7.498, 12.419], [3.936, 3.11, 13.216], [1.041, 5.205, 13.059], [1.742, 3.003, 22.428], [7.001, 9.551, 22.804], [2.142, 6.414, 16.448], [9.745, 6.987, 12.062], [3.497, 7.112, 22.85], [5.835, 7.87, 18.073], [3.579, 0.317, 19.265], [5.194, 9.7, 18.566], [8.445, 1.55, 18.09], [1.711, 4.818, 14.977], [10.494, 1.857, 22.851], [3.495, 5.668, 21.325], [8.746, 6.782, 21.04], [5.435, 4.104, 18.676], [3.89, 6.777, 17.487], [8.744, 1.534, 21.038], [0.14, 7.118, 16.739], [7.639, 8.432, 15.536], [3.5, 9.554, 22.802], [10.499, 7.109, 22.855], [10.422, 0.196, 19.227], [9.173, 9.017, 18.843], [5.253, 9.502, 20.845], [5.245, 1.53, 21.041], [5.367, 5.404, 17.133], [8.748, 8.255, 22.428], [6.994, 5.667, 21.329], [9.896, 2.927, 18.44], [7.183, 2.996, 18.74], [3.494, 0.418, 21.324], [6.985, 4.3, 22.805], [1.751, 9.503, 20.841], [2.048, 3.656, 16.789], [5.242, 3.006, 22.43], [7.013, 0.131, 19.132], [0.538, 8.349, 18.36], [3.255, 2.006, 16.332], [8.736, 4.254, 20.847], [6.999, 7.108, 22.856], [1.742, 4.252, 20.844], [6.989, 6.841, 16.64], [10.487, 4.3, 22.801], [3.49, 4.303, 22.802], [4.477, 2.009, 14.676], [4.794, 10.115, 16.606], [8.558, 4.302, 15.106], [0.721, 1.904, 13.202], [4.4, 2.664, 17.791], [7.538, 0.764, 10.976], [5.313, 6.14, 13.769], [10.459, 9.782, 14.533], [3.676, 4.883, 14.217], [8.977, 1.595, 15.126], [7.179, 8.99, 14.11], [0.894, 1.49, 10.002], [8.769, 10.12, 17.304], [8.113, 2.143, 16.268], [0.014, 5.526, 19.086], [10.371, 5.462, 15.593], [1.553, 4.17, 18.689], [2.117, 2.827, 14.446], [8.798, 9.473, 15.859]]}, "structure_after_r2SCAN": {"cell_angstrom": [10.5, 10.5, 28.0], "elements": "O Si O O Si O O O Si O O O Si Si O O Si O O Si Si Si O O O O O O O Si Si O O Si O Si Si O Si O O O O O O O Si O O Si O Si O Si O Si O O O Si O O O Si O O Si Si O O O O O O Hf O O Hf O Hf O Hf O O Hf O O O O O O Hf O O Hf Hf O O Hf O Hf O O O O O O Hf Hf Hf O Hf O Hf Hf O Hf O O O O Hf O O O Hf Hf O O Hf O O O Hf O O Hf O O O Hf O O O O In In O O In Be O Be Be O O O O O In O Be", "tags": "111010011110011110000000011011011100110100001000111110100110100100001011222122221211212122112121111122112111112221121122112212211222121112221221111111111111111111", "positions_angstrom": [[3.008, 9.568, 11.714], [2.246, 9.272, 13.1], [6.02, 6.25, 8.97], [5.727, 4.44, 7.232], [4.355, 8.738, 11.28], [9.86, 3.636, 5.832], [4.069, 10.345, 7.571], [8.17, 8.979, 12.852], [8.642, 1.991, 11.035], [6.545, 3.914, 9.666], [3.21, 9.432, 14.398], [3.89, 1.062, 5.228], [5.192, 7.603, 6.016], [5.974, 0.849, 10.677], [7.671, 7.765, 10.437], [3.318, 5.684, 8.972], [1.706, 5.665, 9.136], [2.062, 2.992, 5.581], [9.553, 6.292, 5.99], [6.739, 4.906, 8.39], [4.602, 10.347, 6.026], [10.162, 10.208, 6.458], [0.714, 2.523, 7.768], [4.682, 3.587, 5.144], [3.867, 2.398, 7.487], [4.932, 7.823, 15.453], [1.598, 4.055, 9.564], [0.279, 1.008, 5.661], [9.038, 2.27, 9.45], [8.483, 8.622, 9.282], [3.622, 2.554, 5.867], [7.125, 6.058, 14.517], [2.381, 2.783, 11.779], [4.734, 9.455, 15.0], [6.201, 0.14, 6.193], [4.479, 6.776, 8.86], [0.809, 6.623, 12.062], [9.486, 9.26, 10.43], [4.22, 1.172, 8.513], [3.324, 1.664, 9.742], [7.399, 4.626, 5.256], [4.439, 8.884, 5.318], [8.222, 4.952, 7.703], [5.248, 6.187, 5.222], [5.71, 1.147, 9.109], [1.017, 6.368, 7.698], [5.783, 4.693, 5.64], [9.318, 7.638, 8.326], [1.597, 7.789, 12.924], [8.764, 8.282, 11.59], [5.397, 9.947, 11.08], [2.066, 2.598, 10.177], [9.789, 1.486, 11.946], [8.778, 4.847, 6.157], [2.022, 0.845, 16.722], [7.301, 9.563, 6.696], [8.658, 9.953, 5.917], [5.502, 4.564, 12.224], [1.075, 10.385, 13.385], [10.303, 7.266, 7.082], [5.434, 2.24, 11.486], [10.142, 0.188, 8.012], [4.367, 7.405, 7.387], [6.376, 3.627, 11.239], [7.586, 9.566, 8.298], [0.325, 8.695, 6.428], [10.347, 1.604, 8.78], [0.586, 2.57, 6.153], [7.888, 3.307, 11.717], [6.732, 8.081, 6.293], [1.26, 6.48, 10.477], [4.17, 7.99, 9.865], [8.783, 9.879, 20.567], [5.284, 7.156, 20.766], [1.784, 8.63, 22.152], [8.793, 7.647, 17.527], [3.525, 2.234, 22.576], [10.53, 0.794, 21.046], [5.277, 4.627, 20.569], [10.53, 6.043, 21.053], [8.118, 5.362, 16.682], [5.286, 8.629, 22.156], [3.55, 5.688, 18.801], [9.782, 3.038, 14.261], [7.031, 0.792, 21.053], [5.813, 9.852, 13.917], [7.029, 2.232, 22.581], [7.001, 5.875, 19.01], [10.534, 9.925, 22.519], [1.781, 7.156, 20.764], [9.263, 0.394, 14.652], [8.738, 4.906, 18.475], [1.78, 1.906, 20.76], [10.344, 8.799, 15.333], [8.778, 3.379, 22.157], [1.879, 10.26, 18.34], [3.333, 8.794, 18.127], [4.702, 7.654, 12.37], [3.968, 3.271, 13.084], [1.076, 5.284, 12.93], [1.778, 3.378, 22.153], [7.037, 9.926, 22.529], [2.174, 6.66, 16.257], [9.746, 7.049, 12.031], [3.533, 7.486, 22.576], [5.846, 8.205, 17.856], [3.6, 0.67, 18.99], [5.221, 10.038, 18.315], [8.494, 1.872, 17.859], [1.754, 4.994, 14.85], [10.53, 2.231, 22.577], [3.531, 6.043, 21.051], [8.782, 7.156, 20.765], [5.479, 4.416, 18.421], [3.906, 7.091, 17.278], [8.78, 1.909, 20.764], [0.175, 7.351, 16.564], [7.619, 8.742, 15.398], [3.536, 9.928, 22.527], [10.535, 7.483, 22.58], [10.447, 0.537, 18.96], [9.218, 9.318, 18.605], [5.289, 9.876, 20.571], [5.281, 1.905, 20.767], [5.384, 5.712, 16.879], [8.784, 8.63, 22.154], [7.03, 6.041, 21.054], [9.951, 3.271, 18.194], [7.247, 3.338, 18.505], [3.53, 0.792, 21.05], [7.021, 4.674, 22.53], [1.787, 9.877, 20.566], [2.122, 3.859, 16.611], [5.278, 3.38, 22.155], [7.018, 0.509, 18.878], [0.572, 8.66, 18.12], [3.352, 2.191, 16.14], [8.772, 4.628, 20.572], [7.035, 7.482, 22.581], [1.778, 4.627, 20.57], [7.009, 7.131, 16.459], [10.523, 4.674, 22.526], [3.526, 4.677, 22.527], [4.59, 2.211, 14.521], [4.769, 10.431, 16.347], [8.614, 4.588, 14.861], [0.759, 2.069, 13.1], [4.484, 2.944, 17.572], [7.53, 0.828, 10.954], [5.309, 6.308, 13.663], [10.412, 9.968, 14.305], [3.7, 5.049, 14.096], [8.997, 1.857, 14.914], [7.201, 9.25, 13.96], [0.902, 1.504, 9.995], [8.775, 10.414, 17.095], [8.132, 2.43, 16.043], [0.073, 5.886, 18.781], [10.417, 5.692, 15.43], [1.548, 4.426, 18.453], [2.195, 2.973, 14.329], [8.818, 9.737, 15.675]]}, "run_times": ["melt and quench of 2 cells with the learned potential PET-MAD, 64 runs (162 atoms): 2,107 to 5,176 s each on 4 vCPUs (AMD EPYC, Intel Xeon).", "r²SCAN relaxation, 128 runs (162 atoms): 114 to 849 s each on 16 vCPUs (AMD EPYC, Intel Xeon).", "HSE06 single point, 4 runs (162 atoms): 663 to 802 s each on 16 vCPUs (Intel Xeon)."]}